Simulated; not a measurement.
{"formula": "ThCu2P2", "space_group": "P-3m1", "property": "relaxed structure and formation energy", "method": {"name": "r²SCAN", "program": "our DFT code", "known_error": "On compounds other than oxides and halides in our tests, it missed measured formation enthalpies by 0.06 eV per atom and volumes by 1.6% on average. Its competing phases and elements may have used any of our builds. Put on one zero, their energies agreed within 0.13 meV per atom in nine of ten, but about one magnetic run in fifty ended in another state."}, "notes": ["A learned potential took the relaxation's first steps, and DFT finished it. No distortion of lower symmetry was looked for, except any that an order of spins or orbitals brings, so the crystal may be unstable against one.", "The values with spin–orbit coupling rest on a further run, with no atom moved. All the others leave it out. In our tests on ThN and ThTe, the coupling raised the formation energy by 0.01 eV per atom in our DFT code, but by 0.06 and 0.03 in VASP.", "The hull is built from a list of measured and predicted phases of these elements, in the same method. Most of those were relaxed by a learned potential and then loosely by DFT, which in a few left the potential's cell as it was.", "In our tests the cohesive energies of 22 transition metals missed by 0.4 eV per atom on average, and a compound carries its elements' errors in proportion.", "In our tests the cohesive energies of Th to Cm missed by up to 1 eV per atom.", "The formation energy is relative to fcc Th, fcc Cu and black P (measured enthalpies usually start from red P or else from white P, which lies higher).", "A real form can lie above another if it is made at high pressure or temperature. DFT can also misrank two forms, as r²SCAN puts rutile above anatase, and hcp Co above bcc.", "Thorium has no stable isotope, so this crystal is radioactive."], "caution": "Some of these results are doubtful; see the notes after them.", "values": {"formation_energy_eV_per_atom": -0.876, "energy_above_hull_meV_per_atom": 27, "cohesive_energy_eV_per_atom": 4.98, "band_gap_eV": 0.24, "gap_is_direct": false, "least_direct_gap_eV": 0.7, "density_g_per_cm3": 7.74, "volume_Å3_per_atom": 18.06, "magnetic_order": "none", "formation_energy_with_spin_orbit_eV_per_atom": -0.874, "band_gap_with_spin_orbit_eV": 0.21, "least_direct_gap_with_spin_orbit_eV": 0.69, "dimensions_of_bonding": 3, "is_polar": false, "nearest_neighbours_Å": {"Cu–P": 2.38, "Th–P": 2.9}, "neighbours": {"Th": "6 P at 2.90 Å, 6 Cu at 3.31 Å and 6 Th at 4.01 Å [ThP₆ octahedron]", "Cu": "4 P (1 at 2.38 and 3 at 2.40 Å), 3 Cu at 2.91 Å and 3 Th at 3.31 Å [CuP₄ tetrahedron, angles 105 to 114°]", "P": "4 Cu (1 at 2.38 and 3 at 2.40 Å) and 3 Th at 2.90 Å"}, "lowest_mixture_of_other_formulas": [{"formula": "Th3P4", "space_group": "I-43d", "share_of_atoms": 0.467, "formation_energy_eV_per_atom": -1.63, "structure_is_from": "the Materials Project"}, {"formula": "Cu2P", "space_group": "Fm-3m", "share_of_atoms": 0.4, "formation_energy_eV_per_atom": -0.123, "structure_is_from": "Alexandria"}, {"formula": "Cu", "share_of_atoms": 0.133}], "energy_above_that_mixture_meV_per_atom": -66}, "measured": ["Measured at an unlisted temperature: a = 4.028 Å and c = 6.469 Å (Zeitschrift für Kristallographie 149, 211, 1979; COD 8103563). The relaxed volume is 0.7% smaller. In the measured cell, the relaxed fractional coordinates put every atom within 0.03 Å of its measured place.", "Measured: volume 18.18 Å³/atom (diffraction)."], "structure": {"cell": {"a": 4.008, "c": 6.491}, "sites": [["Th", "1a", 0, 0, 0], ["Cu", "2d", "1/3", "2/3", 0.3642], ["P", "2d", "1/3", "2/3", 0.7312]], "relaxed_in": "r²SCAN", "before_relaxation": {"source": "a measured one from the Crystallography Open Database", "space_group": "P-3m1", "cell": {"a": 4.028, "c": 6.469}, "sites": [["Th", "1a", 0, 0, 0], ["Cu", "2d", "1/3", "2/3", 0.363], ["P", "2d", "1/3", "2/3", 0.7355]]}}, "notes_on_the_results": {"notes": ["With a gap as narrow as this crystal's, r²SCAN can put the wrong valley lowest, as it does in Ge.", "Through its 6 P, Th shares edges with 6 Th and 6 Cu, and corners with 12 Cu. Through its 4 P, Cu shares edges with 3 Th and 3 Cu, and corners with 6 Th and 6 Cu (Cu–P–Cu 114°).", "The crystal lies 27 meV per atom above another structure of this formula, one from Alexandria in space group Pnma. That structure has a formation energy of −0.903 eV per atom and 17.1 Å³ per atom, and is listed with 20 atoms in its primitive cell. On its own mesh of k-points, that structure's gap is zero in r²SCAN.", "The relaxed crystal is itself among the listed phases, one from the Materials Project, and the Materials Project or the COD lists a sample in its space group.", "No moments survive from a start with parallel spins.", "The band gap is indirect, from Γ to L. The least direct gap lies at L.", "In r²SCAN, a gap as narrow as this crystal's is often half the real one, or less."]}, "run_times": {"relaxation_and_ground_state": ["Our DFT code, r²SCAN single point, 6 runs (5 atoms): from 4 s (144 k-points, spin-polarised) to 8 s (450 k-points) on 4 vCPUs, summing to 34 s.", "Our DFT code, r²SCAN relaxation (5 atoms, 243 k-points, 5 steps): 5 s on 4 vCPUs (Intel Xeon 6975P-C).", "Our DFT code, r²SCAN single point with band energies, 2 runs (5 atoms, 288 k-points): 6 s (bands at 27 k-points) and 9 s (bands at 193 k-points) on 4 vCPUs (AMD EPYC).", "Our DFT code, r²SCAN+SOC single point with band energies (5 atoms, 144 k-points, bands at 10 k-points): 16 s on 4 vCPUs (Intel Xeon Platinum 8175M).", "Together these used 4.7 vCPU-minutes."]}}